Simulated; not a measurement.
{"formula": "HoAg2In", "space_group": "Fm-3m", "property": "Bader charges", "method": {"name": "r²SCAN, with Bader's analysis of the density", "program": "our DFT code", "known_error": "In our tests on ten compounds of lanthanides with 4f in the core, our DFT code's charge on the lanthanide was 0.03 to 0.08 e higher than VASP's, and no other element's differed by more."}, "notes": ["A Bader charge is not an oxidation state: in a salt it's usually smaller, and in an alloy it also counts how the atoms share the space.", "Our own script averages the atoms' charges, and gives any maximum of the density on a bond between two like atoms of a non-metal or metalloid to those atoms.", "Electrons between the atoms, as in an electride, count as an atom's unless the density has a maximum there.", "The remaining notes are on the crystal's structure and ground state.", "Ho is calculated as trivalent, with its 4f electrons held in the core, so their moment and levels are left out. Its PAW file is pslibrary's, regenerated with an added f projector that was set by agreement with VASP."], "structure": {"cell": {"a": 6.911}, "sites": [["Ho", "4a", 0, 0, 0], ["Ag", "8c", 0.25, 0.25, 0.25], ["In", "4b", 0.5, 0.5, 0.5]], "relaxed_in": "r²SCAN", "starting_structure": "a measured one from the Crystallography Open Database"}, "values": {"mean_charges_e": {"Ho": 1.56, "Ag": -0.74, "In": -0.08}, "mean_basin_volumes_Å3": {"Ho": 16.3, "Ag": 22.1, "In": 22.1}}, "ground_state": {"method": "r²SCAN", "program": "our DFT code", "energy_above_hull_meV_per_atom": 0, "magnetic_order_without_4f_moments": "none"}, "run_times": {"this_property": ["Our DFT code, r²SCAN single point with Bader charges (4 atoms, 14×14×14 k-mesh): 11 s on 4 vCPUs (AMD EPYC)."]}}